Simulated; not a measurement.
{"material": "amorphous Zr₆₂Cu₃₈", "family": "amorphous metals", "design": {"base": "Cu", "second": "Zr", "second_percent": 62, "third": null, "third_percent": 0, "fourth": null, "fourth_percent": 0}, "nominal_atomic_percent": {"Cu": 38.0, "Zr": 62.0}, "method": "One cell of this glass, which learned potentials quenched from the melt and DFT then relaxed. One cell's values scatter about the glass's. So fast a quench leaves more disorder than a real glass has, and the composition may really crystallise or unmix. VASP then calculated the cells in r²SCAN at one k-point, without spin. A cell counts as relaxed if no force is over 0.15 eV/Å. A learned potential proposes how the ions follow a strain, and directions in which it slides are pinned. That can leave one cell's modulus a fifth too high. The moduli are Voigt's averages, an upper bound. Neighbours are counted within the mean of their solid-angle shells, and their means are over the atoms. The mean bond length is over all those pairs. The check against measurements used each kind of bond's median instead, and not this mean. The formation energy is from the elements' crystals and molecules, whose runs had their own cutoff and k-meshes, with no correction.", "check_against_measurements": {"summary": "Against measurements on amorphous metals, this method's mean error, and its root-mean-square error in a change, were: density 3% high and 9% (31 cases); Young's modulus 9% low and 17% (58 cases, and 2 with no value). Over amorphous materials of all sorts, they were 1% high and 2% for 50 bond lengths, and 1% high and 13% for 53 coordination numbers. No formation energy or thermal conductivity was compared. Magnetisations were compared almost only for alloys rich in Fe, Co and Ni. The spins start parallel, so a dilute alloy can keep a moment here and really be no ferromagnet, as Co₄₅Y₅₅ did, with 0.12 T.", "properties": {"density": {"bar": "missed, with an error in a change of 9%, against a bar of 5.5% and 80% for predicting no change", "least_change_taken_as_resolved": "10%"}, "Young's modulus": {"bar": "missed, with an error in a change of 17% (20% among films), against a bar of 11% and 81% for predicting no change", "least_change_taken_as_resolved": "22%"}}}, "atoms_in_the_cell": {"Cu": 38, "Zr": 62}, "density_g_per_cm3": 7.147, "youngs_modulus_gpa": null, "mean_coordination": 12.18, "mean_bond_length_angstrom": 3.023, "formation_energy_ev_per_atom": -0.026, "bulk_modulus_gpa": null, "shear_modulus_gpa": null, "failures": [], "structure_from_the_learned_potential": {"cubic_cell_side_angstrom": 12.349, "positions_angstrom": {"Cu": [[2.781, 7.735, 1.11], [8.413, 1.692, 0.442], [4.596, 3.449, 1.572], [7.625, 6.698, 3.93], [8.388, 12.259, 5.804], [2.427, 10.844, 10.805], [6.309, 4.514, 4.301], [11.786, 10.151, 11.377], [11.831, 3.593, 8.862], [2.477, 5.963, 10.276], [8.577, 2.332, 10.273], [6.881, 9.773, 10.207], [4.095, 0.702, 6.022], [6.202, 5.473, 11.038], [8.683, 4.522, 3.199], [7.374, 7.422, 12.286], [5.183, 7.99, 1.603], [5.378, 10.185, 2.919], [9.628, 4.792, 9.466], [9.419, 2.109, 4.691], [0.515, 1.362, 1.466], [11.631, 7.789, 0.085], [0.214, 9.803, 4.201], [8.979, 7.579, 7.057], [5.49, 8.045, 4.174], [3.064, 11.873, 8.084], [2.33, 2.387, 6.191], [1.214, 2.069, 3.804], [9.969, 10.42, 4.735], [6.458, 9.923, 0.253], [6.532, 1.514, 9.116], [1.336, 5.952, 0.199], [4.253, 4.157, 9.912], [8.477, 0.396, 8.251], [1.784, 9.396, 6.308], [11.528, 4.872, 0.772], [9.737, 6.563, 11.372], [0.654, 7.374, 5.229]], "Zr": [[11.446, 9.088, 6.572], [10.102, 7.482, 4.528], [4.515, 4.302, 6.384], [11.117, 2.68, 11.325], [11.948, 2.573, 5.836], [2.817, 12.108, 3.234], [4.314, 10.239, 5.637], [8.739, 4.695, 5.84], [1.195, 7.354, 8.208], [3.698, 10.328, 0.787], [6.51, 6.507, 6.322], [10.97, 8.117, 9.415], [4.967, 8.184, 11.193], [7.545, 9.663, 5.411], [7.883, 7.011, 9.493], [1.555, 8.358, 11.113], [7.78, 12.199, 10.914], [11.343, 4.792, 3.967], [4.806, 11.895, 10.645], [8.51, 4.304, 12.083], [6.903, 2.208, 6.051], [3.996, 1.955, 8.469], [5.813, 2.584, 11.57], [10.396, 2.642, 2.142], [10.876, 12.199, 6.713], [5.951, 12.345, 4.251], [3.951, 2.58, 3.977], [1.698, 4.897, 4.972], [1.942, 3.238, 11.049], [1.9, 4.342, 8.075], [6.596, 5.614, 1.731], [3.298, 1.215, 0.703], [0.518, 10.561, 8.745], [6.087, 11.758, 7.577], [3.945, 5.873, 3.268], [0.692, 1.309, 8.553], [3.402, 9.347, 8.684], [8.927, 10.041, 8.326], [8.655, 12.206, 3.061], [0.538, 7.04, 2.545], [10.57, 12.225, 9.941], [4.626, 6.404, 8.755], [7.702, 8.955, 2.413], [6.057, 0.046, 1.141], [6.076, 8.864, 7.885], [9.687, 2.604, 7.837], [12.092, 5.613, 10.489], [7.007, 2.555, 2.573], [0.791, 0.355, 11.445], [9.701, 6.579, 1.715], [9.235, 9.346, 11.761], [1.526, 3.887, 1.938], [0.883, 10.528, 1.313], [11.258, 5.692, 7.128], [1.437, 12.101, 5.901], [2.72, 9.007, 3.554], [3.441, 7.193, 6.096], [10.721, 9.511, 2.24], [6.918, 4.067, 8.65], [10.431, 12.217, 0.621], [11.694, 0.047, 3.524], [3.928, 5.436, 0.07]]}}, "structure_relaxed_by_dft": {"cubic_cell_side_angstrom": 12.331, "positions_angstrom": {"Cu": [[2.885, 7.685, 1.122], [8.355, 1.687, 0.489], [4.731, 3.185, 1.641], [7.455, 6.773, 3.8], [8.327, 12.138, 5.809], [2.506, 11.089, 10.669], [6.221, 4.521, 4.253], [11.778, 10.157, 11.452], [11.82, 3.689, 8.814], [2.573, 6.181, 10.306], [8.491, 2.333, 10.239], [6.897, 9.629, 10.265], [4.104, 0.846, 6.158], [6.177, 5.442, 11.024], [8.645, 4.675, 3.134], [7.416, 7.422, 12.265], [5.272, 7.994, 1.711], [5.415, 10.243, 2.913], [9.625, 4.791, 9.386], [9.471, 2.002, 4.72], [0.514, 1.328, 1.455], [11.66, 7.752, 0.068], [0.293, 9.888, 4.259], [8.948, 7.556, 7.022], [5.412, 8.107, 4.227], [3.074, 11.711, 8.018], [2.291, 2.421, 6.317], [1.164, 2.086, 3.833], [9.895, 10.328, 4.613], [6.447, 9.94, 0.277], [6.46, 1.506, 9.021], [1.341, 5.984, 0.185], [4.224, 4.112, 9.933], [8.429, 0.361, 8.226], [1.792, 9.409, 6.342], [11.498, 4.881, 0.709], [9.77, 6.522, 11.347], [0.664, 7.442, 5.198]], "Zr": [[11.332, 9.129, 6.52], [10.061, 7.347, 4.505], [4.576, 4.124, 6.485], [10.981, 2.669, 11.255], [11.911, 2.583, 5.835], [2.844, 12.26, 3.068], [4.276, 10.229, 5.746], [8.672, 4.636, 5.817], [1.109, 7.401, 8.201], [3.724, 10.373, 0.72], [6.503, 6.434, 6.289], [10.933, 8.192, 9.354], [4.932, 7.952, 11.319], [7.487, 9.592, 5.368], [7.949, 6.977, 9.485], [1.581, 8.53, 11.169], [7.851, 12.192, 10.896], [11.307, 4.648, 3.858], [5.013, 11.721, 10.589], [8.495, 4.294, 12.071], [7.007, 2.151, 6.05], [3.741, 1.756, 8.896], [5.854, 2.531, 11.509], [10.376, 2.626, 2.132], [10.871, 12.202, 6.628], [5.835, 0.073, 4.308], [3.861, 2.656, 4.008], [1.634, 4.898, 4.99], [1.724, 3.336, 11.039], [1.959, 4.361, 8.132], [6.485, 5.527, 1.601], [3.297, 1.264, 0.274], [0.614, 10.558, 8.698], [6.021, 11.703, 7.531], [3.904, 5.832, 3.261], [0.566, 1.332, 8.477], [3.463, 9.192, 8.808], [8.84, 10.012, 8.274], [8.578, 12.21, 3.074], [0.568, 6.987, 2.538], [10.525, 12.072, 9.909], [4.681, 6.309, 8.683], [7.835, 9.073, 2.381], [5.961, 0.133, 1.162], [6.053, 8.791, 7.911], [9.685, 2.553, 7.827], [12.083, 5.683, 10.451], [7.13, 2.551, 2.698], [0.714, 0.435, 11.38], [9.677, 6.643, 1.682], [9.289, 9.3, 11.731], [1.515, 3.819, 1.893], [0.942, 10.651, 1.378], [11.249, 5.697, 7.025], [1.482, 12.116, 5.805], [2.796, 9.078, 3.51], [3.469, 7.18, 6.072], [10.847, 9.412, 2.216], [6.912, 4.078, 8.661], [10.395, 12.202, 0.647], [11.608, 0.045, 3.531], [3.857, 5.143, 0.127]]}}, "notes_on_the_results": {"why_null": "Values of youngs_modulus_gpa, bulk_modulus_gpa and shear_modulus_gpa that aren't known to be sound are left out."}, "run_times": ["melt and quench on the learned potential PET-MAD-S 1.6, 6 runs (100 atoms): 7,660 to 9,218 s each on 4 vCPUs (AMD EPYC).", "r²SCAN relaxation in VASP, 6 runs (100 atoms): 1,537 to 5,474 s each on 16 vCPUs (AMD EPYC, Intel Xeon).", "r²SCAN elastic constants in VASP, 6 runs (100 atoms): 2,176 to 4,411 s each on 16 vCPUs (AMD EPYC, Intel Xeon)."]}